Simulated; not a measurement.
{"formula": "Rb3Pb2PuS6", "space_group": "C2/m", "property": "Bader charges", "method": {"name": "r²SCAN+rVV10, with Bader's analysis of the density", "program": "our DFT code", "known_error": "In our tests on over 100 crystals, our DFT code's and VASP's mean charges of an element differed by 0.01 e in the median, and by about 0.3 e at most, in perchlorates, where our DFT code's match a calculation with all the electrons."}, "notes": ["A Bader charge is not an oxidation state: in a salt it's usually smaller, and in an alloy it also counts how the atoms share the space.", "Our own script averages the atoms' charges, and gives any maximum of the density on a bond between two like atoms of a non-metal or metalloid to those atoms.", "The values leave out spin–orbit coupling.", "The remaining notes are on the crystal's structure and ground state.", "A partly filled 5f shell has several states in r²SCAN, and a calculation can end in one that is up to 0.1 eV per atom above the lowest, with another gap and another ranking of the magnetic orders.", "r²SCAN puts the filled 5f levels of plutonium too high and the empty ones too low, so the real gap may be much wider than r²SCAN's.", "r²SCAN+rVV10 can choose the wrong magnetic order, or give one to a crystal that really has none."], "caution": "The crystal's structure or ground state is in some doubt; see the notes after the results.", "values": {"mean_charges_e": {"Rb": 0.8, "Pb": 1.07, "Pu": 1.96, "S": -1.08}, "mean_basin_volumes_Å3": {"Rb": 28.0, "Pb": 25.1, "Pu": 18.3, "S": 32.1}}, "structure": {"cell": {"a": 7.318, "b": 12.615, "c": 7.852, "beta": 107.9}, "sites": [["Rb", "2a", 0, 0, 0], ["Rb", "4g", 0, 0.3222, 0], ["Pb", "4h", 0, 0.1654, 0.5], ["Pu", "2d", 0, 0.5, 0.5], ["S", "4i", 0.268, 0, 0.7015], ["S", "8j", 0.2161, 0.349, 0.6968]], "relaxed_in": "r²SCAN+rVV10", "starting_structure": "a calculated one from the Alexandria database"}, "ground_state": {"method": "r²SCAN+rVV10", "program": "our DFT code", "energy_above_hull_meV_per_atom": 3, "magnetic_order": "antiferromagnetic"}, "notes_on_the_results": {"notes": ["The remaining notes are on the crystal's structure and ground state.", "The ground state's moments on plutonium are the spins alone, without the orbital moments that spin–orbit coupling brings. The real moments on plutonium, and their order, may be quite different, or they may vanish."]}, "run_times": {"this_property": ["Our DFT code, r²SCAN+rVV10 single point with Bader charges (24 atoms, 90 k-points, spin-polarised): 5.8 min on 16 vCPUs (Intel Xeon)."]}}